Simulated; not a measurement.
{"formula": "Ba8CaAu4", "space_group": "C2/m", "property": "Mössbauer parameters", "of": {"nucleus": "197Au"}, "method": {"name": "r²SCAN", "program": "dft", "known_error": "Those of linear gold(I) were 11 to 38% too small, and those of square-planar gold(III) up to 1.9 mm/s off, most of all where the measured one is near zero. These runs use the DFT code's usual PAW data, as the ground state did."}, "notes": ["The hyperfine field rests on the calculated magnetic order, leaves out its orbital and dipolar parts, which can be as large, and isn't given as a value. It has hardly been tested at this nucleus, and may be several times off.", "Spin–orbit coupling is left out, which can move the gradients at and beside Au. In our tests it moved some heavy elements' by next to nothing, and Bi's in Bi₂Se₃ by over half.", "The gradients are those of the magnetic state, whose order, uneven filling of the orbitals or slight distortion can give a site a gradient or an asymmetry that the structure's symmetry forbids.", "The line was fitted to shifts from −1.47 to +2.45 mm/s, so one outside that range may be further off."], "caution": "The crystal's structure or ground state is in some doubt; see the notes after the results.", "structure": {"cell": {"a": 22.746, "b": 4.728, "c": 15.595, "beta": 130.4}, "sites": [["Ba", "4i", 0.0412, 0, 0.7456], ["Ba", "4i", 0.2987, 0, 0.9304], ["Ba", "4i", 0.3361, 0, 0.6648], ["Ba", "4i", 0.3692, 0, 0.4098], ["Ca", "2a", 0, 0, 0], ["Au", "4i", 0.1462, 0, 0.4623], ["Au", "4i", 0.3317, 0, 0.1685]], "relaxed_in": "r²SCAN", "starting_structure": "a calculated one from the Alexandria database"}, "values": {"sites": {"Au1": {"isomer_shift_mm_per_s": null, "quadrupole_splitting_mm_per_s": -0.4, "Vzz_1e21_V_per_m2": -3.51, "asymmetry": 0.64, "Vzz_axis": "towards a neighbouring Ba", "contact_hyperfine_field_T": null}, "Au2": {"isomer_shift_mm_per_s": null, "quadrupole_splitting_mm_per_s": 0.47, "Vzz_1e21_V_per_m2": 4.04, "asymmetry": 0.8, "Vzz_axis": "at 50° to its shortest bond (to Ba)", "contact_hyperfine_field_T": null}}}, "ground_state": {"method": "r²SCAN", "program": "dft", "energy_above_hull_meV_per_atom": 41, "magnetic_order": "ferromagnetic", "kind_of_order_is_decided_in_this_method": false}, "notes_on_the_results": {"notes": ["The parameters are for atoms at rest. Velocities are for the γ ray of 77.3 keV. The splitting has the sign of eQVzz, for the ground level's tabulated quadrupole moment Q of +547 mb (Stone, IAEA, INDC(NDS)-0833, 2021). A site's number counts its element's sites in the structure's order.", "At Au1 the isomer shift comes out as +8.73 mm/s.", "At Au1 the calculation gives a contact hyperfine field of +13.2 T, counted as positive along the crystal's net spin moment.", "At Au2 the isomer shift comes out as +8.73 mm/s.", "At Au2 the calculation gives a contact hyperfine field of −1.2 T, counted as positive along the crystal's net spin moment.", "By Löwdin's projections in the DFT code, Au1's d orbitals hold 9.69 electrons, and dxy + dx²−y² − (dxz + dyz)/2 − dz² is 0.00, with z along the axis of Vzz; Au2's d orbitals hold 9.70 electrons, and dxy + dx²−y² − (dxz + dyz)/2 − dz² is 0.00, with z along the axis of Vzz. These counts move charge from anions to cations, so they compare only between sites with like neighbours, and to about 0.03 electron. A positive imbalance makes Vzz more positive, but uneven p orbitals, which aren't counted, often outweigh it.", "The isomer shift is against a source in Pt, from the density at the nucleus by a straight line that is fitted to the measured shifts of 12 sites. It misses those by nearly a fifth of their range, so the shift isn't given as a value.", "The remaining notes are on the crystal's structure and ground state.", "The magnetic order is undecided, since no order with opposed spins was tried. DFT often gives a metal weak moments that the real one lacks, so this one's may not be real."]}, "run_times": {"this_property": ["r²SCAN single point with electric field gradients (13 atoms, 320 k-points, spin-polarised): 6.0 min on 16 vCPUs (Intel Xeon).", "r²SCAN single point with electric field gradients on a coarser k-mesh as a check (13 atoms, 180 k-points, spin-polarised): 3.6 min on 16 vCPUs (Intel Xeon).", "r²SCAN single point, 2 runs (13 atoms, 180 k-points, spin-polarised): 7.1 to 50 min each on 16 vCPUs (AMD EPYC).", "Together these used 18 vCPU-hours."]}}